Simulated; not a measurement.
{"formula": "MnAu4", "space_group": "I4/m", "property": "magnetic ground state among collinear orders", "method": {"name": "r²SCAN", "program": "dft", "known_error": "On metals of V to Ni other than oxides and halides in our tests, it told rightly whether a magnet has a net moment or is an antiferromagnet in 82 of 96, made strong magnets' net moments 14% too large on average, and gave moments to 13 of 22 that have no magnetic order."}, "notes": ["The moments are spins alone, and a site's is that within a sphere whose radius is about 0.4 of its atom's shortest bond.", "The values with spin–orbit coupling rest on a further run, with no atom moved and the spins started along c. All the others leave it out.", "Moments that are too large can reverse the polarisation's sign, as they do in iron.", "In our tests r²SCAN made most magnetic metals' net moments too large, a few by over half. A weak moment can be several times too large, and even a large one may not be real."], "caution": "Some of these results are doubtful; see the notes after them.", "structure": {"cell": {"a": 6.516, "c": 4.016}, "sites": [["Mn", "2a", 0, 0, 0], ["Au", "8h", 0.2045, 0.3983, 0]], "relaxed_in": "r²SCAN", "starting_structure": "a calculated one from the Materials Project"}, "values": {"magnetic_order": "ferromagnetic", "kind_of_order_is_decided_in_this_method": true, "net_moment_μB_per_formula_unit": 4.36, "magnetisation_T": 0.6, "site_moments_μB": {"Mn": 4.29}, "spin_polarisation_at_fermi_level_percent": -5, "with_spin_orbit": {"sizes_of_spin_moments_μB": {"Mn": 4.27}, "net_spin_moment_μB_per_formula_unit": 4.3}, "without_it_on_the_same_k_points": {"sizes_of_spin_moments_μB": {"Mn": 4.28}, "net_spin_moment_μB_per_formula_unit": 4.32}, "list_of_orders": [{"order": "parallel spins", "energy_meV_per_magnetic_atom": 0}, {"order": "spins opposed in none of the Mn–Mn pairs at 4.02 Å, 1/4 at 5.03 Å and half at 6.52 Å", "energy_meV_per_magnetic_atom": 33}, {"order": "spins opposed in all of the Mn–Mn pairs at 4.02 Å, half at 5.03 Å and half at 6.52 Å", "energy_meV_per_magnetic_atom": 64}, {"order": "spins opposed in none of the Mn–Mn pairs at 4.02 Å, half at 5.03 Å and all at 6.52 Å", "energy_meV_per_magnetic_atom": 67}]}, "measured": ["The measured magnetic order is ferromagnetic, by neutron diffraction (quoted by He et al., arXiv:2210.14069, 2022).", "The measured net moment is 4.1 μB per formula unit, at 4 K, by SQUID magnetometry, on a polycrystal (He et al., arXiv:2210.14069, 2022).", "A real order can be non-collinear, or repeat over a longer distance than any of the few arrangements that are calculated.", "A measured moment includes the orbital part, which a calculation without spin–orbit coupling leaves out.", "Measured: net moment 0.82 μB/atom (at 4 K, by SQUID magnetometry, on a polycrystal).", "Measured: ordered moment 4.15 μB (for Mn).", "Measured: saturation moment per atom 0.83 μB (Ni4Mo type, extrapolated to 0 K).", "Measured: saturation moment per atom 0.83 μB (macroscopic magnetization).", "Measured: saturation moment per atom 0.83 μB (Ni4Mo type, 0 K, ordered state)."], "ground_state": {"method": "r²SCAN", "program": "dft", "energy_above_hull_meV_per_atom": 0}, "notes_on_the_results": {"notes": ["By their coarse meshes of k-points, the list's energies can be several meV off.", "The polarisation is averaged over about 0.1 eV, and is negative since it favours the minority spin.", "This is the lowest state found from seven collinear starts. The list's distances and energies, per Mn, are from rougher runs with fewer k-points, on the structure relaxed from parallel spins. With the two compared states relaxed and with the full k-points, the best other state of short period lies 58 meV per Mn higher. An order that turns over less often, as with two layers up and two down, lies closer to parallel spins, at +23 meV per Mn with the full k-points, but isn't counted as the best other state. The list leaves out further states, from +75 up."]}}